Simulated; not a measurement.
{"formula": "CdSe", "space_group": "R3m", "property": "band gap", "method": {"name": "HSE06, without phonons or spin–orbit coupling, but for the values that name the coupling", "program": "dft", "known_error": "In our tests on 150 semiconductors to which it gave 1 to 4 eV, HSE06 missed the measured gap by 0.3 eV on average, and was up to about 1 eV too narrow in ionic ones."}, "notes": ["The change that spin–orbit coupling makes to the gap is from HSE06 made self-consistent with it.", "In our tests on 16 gaps under 4 eV, HSE06 with the coupling was 0.2 eV narrower than measured on average, and it can be 1 eV narrower in an ionic crystal."], "values": {"band_gap_eV": 1.56, "gap_type": "direct", "valence_top_at": "Γ", "conduction_bottom_at": "Γ", "least_direct_gap_eV": 1.56, "band_gap_with_spin_orbit_eV": 1.43, "least_direct_gap_with_spin_orbit_eV": 1.43}, "measured": ["Measured on CdSe (α, P63mc): band gap 1.74 eV (298 K).", "Measured on CdSe (P63mc): band gap 1.74 eV (300 K).", "Measured on CdSe (P63mc): band gap 1.7 eV (300 K).", "Measured on CdSe (P63mc): band gap 1.75 eV (n-type)."], "structure": {"cell": {"a": 4.315, "c": 31.698}, "sites": [["Cd", "3a", 0, 0, 0], ["Cd", "3a", 0, 0, 0.2222], ["Cd", "3a", 0, 0, 0.4445], ["Se", "3a", 0, 0, 0.0835], ["Se", "3a", 0, 0, 0.3056], ["Se", "3a", 0, 0, 0.5279]], "relaxed_in": "r²SCAN+rVV10", "starting_structure": "a calculated one from the Alexandria database"}, "ground_state": {"method": "r²SCAN+rVV10", "program": "dft", "energy_above_hull_meV_per_atom": 0, "band_gap_eV": 1.06, "magnetic_order": "none"}, "run_times": {"this_property": ["HSE06 single point with band energies (6 atoms, 100 k-points, bands at 1 k-point): 83 s on 16 vCPUs (Intel Xeon).", "r²SCAN+SOC single point with band energies (6 atoms, 49 k-points, with a search for the band edges over many further k-points): 13 s on 16 vCPUs (AMD EPYC).", "HSE06+SOC single point (6 atoms, 100 k-points): 6.6 min on 16 vCPUs (Intel Xeon).", "r²SCAN single point, 2 runs (6 atoms): 6 s (64 k-points) and 13 s (338 k-points) on 4 vCPUs (AMD EPYC).", "r²SCAN single point with band energies, 2 runs (6 atoms, 64 k-points): 6 s (bands at 3 k-points) and 8 s (bands at 48 k-points) on 4 vCPUs (AMD EPYC).", "Together these used 2.2 vCPU-hours."]}}